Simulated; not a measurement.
{"defect": "a vacancy of O", "passivant": "F", "place": "3.2 Å into the amorphous InGaZnO₄ from interface 1, amorphous InGaZnO₄ under amorphous SiO₂", "stack": "amorphous SiO₂ on amorphous InGaZnO₄ (model 2)", "series": ["the passivants of one O vacancy (at O131, a vacancy of O) in a stack of amorphous SiO₂ on amorphous InGaZnO₄ (model 2), by the passivant", "F at the O vacancy of amorphous InGaZnO₄ in a stack of amorphous SiO₂ on amorphous InGaZnO₄ (model 2), by its depth at interface 1, amorphous InGaZnO₄ under amorphous SiO₂"], "model": "The clean cell has 245 atoms and is 11.0 × 11.0 Å in the plane. It repeats 14 Å of amorphous InGaZnO₄ and 13 Å of amorphous SiO₂, with no vacuum. The periodic stack has 14 Å of amorphous InGaZnO₄ and 13 Å of amorphous SiO₂, with two abrupt interfaces and no hydrogen. Both glasses were melted and quenched together, with walls to keep their cations from mixing, on the learned potential NEP89, and then annealed on the learned potential PET-MAD, while a restraint kept the layers from polarising along the normal. This one was chosen from 8 that r²SCAN relaxed, by their energies, gaps, built-in fields and odd coordinations. r²SCAN aged it by keeping whichever of 280 local disturbances lowered it, and relaxed its atoms and its period at a fixed area. It is one model of many possible local structures.", "method": "Plane-wave PAW DFT in our DFT code, with waves that fade out about a cutoff of 510 eV and end at 561, the one k-point (¼, ¼, ¼) and 0.01 eV of Gaussian smearing. The meta-GGA r²SCAN and the screened hybrid HSE06 each relaxed all the atoms, at a fixed lattice. The learned potential PET-MAD, which knows no charge, relaxed 70 starts of the bare defect and 48 with the passivant, and proposed their forms. Rough neutral single points, and then the relaxed states' orbitals, suggested which charges could be stable with the Fermi level between about -0.2 and 2.9 eV on HSE06's scale below. No charge past ±4 was tried, nor past ±2 in a cell that differs from the clean one only by an O atom or an added H. r²SCAN relaxed the likeliest forms, and any that were built by rule, with the charge +2, +1 or 0 when bare and +1 or 0 with the passivant. In each charge that the bare defect or the passivated one held, it also relaxed any new form among the lowest two that another learned potential found from those forms and 32 or more distortions. For the bare and the passivated defect that search had two rounds, whose starts and forms are counted together, repeats included. The second had more and other distortions, and handed up to twice as many forms to r²SCAN. In the end, in the model of the images, one Gaussian and its dipole were replaced, unless that gave a lower energy, by three Gaussian charges of either sign, at the defect's centre and 4 Å above and below it, which add up to its own and are fitted to the far atoms' potential. The forms were then ranked again. HSE06 relaxed the lowest of them, and further starts. Each charge's lowest state was then solved again with a free spin and a search for lower electronic states. A charge counts only if it stays at the defect, and its periodic images are removed by this study's own solution of Komsa and Pasquarello's model for layered dielectrics. The single points are only of the charges that HSE06 holds. So small a cell can't show a shallow level. A layer's band edges are calculated apart, in the same functional on a k-mesh, and lined up by the potential at its inner atoms. They are the bulk material's, and lack a thin layer's confinement, though a monolayer's are those of the lone sheet. A crystal's have r²SCAN's shift from spin–orbit coupling, which nothing else has, and a glass's lie in the tails of its bands. No energy has vibrations or temperature.", "known_errors": "Against 10 measured activation energies of H₂'s reaction with dangling bonds and of the H's loss, with zero-point terms, HSE06 was 0.35 eV off on average (16% of their size). That missed our marks, but beat predicting no change between like cases. The others' mean misses were: HISS 0.36 eV (17%), r²SCAN 0.39 eV (18%). At the Si and Ge of a channel, its barriers counted from H₂ in the gas were on average 0.33 eV too low (21%), and its energies to free an H atom 0.48 eV too high (18%). Some of the measured barriers count from H₂ dissolved in the oxide, which could move that first error by 0.1 eV (6%) either way. Those are all in Si, SiGe, SiC or SiO₂, and no other material's, passivant's or step's energy was checked. r²SCAN's anharmonic X–H stretches were on average 2.6% from 12 measured ones, some of them on free surfaces. That failed our check, as it did no better between like cases than predicting no change. Against 10 measured levels of dangling bonds at Si and SiC under SiO₂, HSE06 was 0.58 eV off on average (28% of the gap). That failed our check, as it did no better between like cases than predicting no change. On Si its +1/0 levels were on average 0.31 eV too low (28%), and its 0/−1 levels 0.13 eV too high (12%). On SiC those of a C adatom over a second-layer C, which may not be the measured centre, were 2.01 eV too high (62%). Against 46 measured levels of main-group defects in bulk crystals, placed in the middle of such stacks' channels, HSE06 gave a value for 43, and was 0.13 eV off on average (7% of the gap). That missed our marks, but beat predicting no change between like cases. Against 24 measured levels of transition metals placed likewise, HSE06 was 0.18 eV off on average (13% of the gap). That passed our check. Against 9 measured levels in insulators, which are less surely assigned, HSE06 gave a value for 7, and was 0.54 eV off on average (8% of the insulator's calculated gap), mostly too low. That missed our marks, but beat predicting no change between like cases. Against 36 measured valence offsets at insulators, HSE06 was 0.73 eV off on average (36% of their size), mostly too low. That missed our marks, but beat predicting no change between like cases. HSE06's isotropic hyperfine couplings were a median of 22% from 9 measured ones. That missed our marks, but beat predicting no change between like cases. This stack's HSE06 barrier for holes from amorphous InGaZnO₄ into amorphous SiO₂, as a mean over its interfaces, is 0.48 eV (30%) under one laboratory's measurement. A 4×4 k-mesh moved r²SCAN's formation energies of seven defects by up to 0.03 eV (about 1%) in a stack on Si that is 12 Å wide, and a Si vacancy's by 0.18 eV (about 5%) in one of 11 Å. The search for forms had one round unless the method says two, and it can miss a lower one, above all in a glass. After one round, a harder search put some charge over 0.1 eV lower in r²SCAN in 18 of 70 random defects, by 0.55 eV on average (19% of those formation energies) and up to 1.3. After two, a third round did so in 8 of 50 others, by 0.47 eV on average (23% of those formation energies) and up to 1.0. A state with fewer than two unpaired electrons had our DFT code's light search for lower electronic states, and its standard one lowered none of 180 such states. In 139 defects, VASP's r²SCAN levels on the same structures differed by 0.02 eV on average (0.8% of the first layer's HSE06 gap). In 73 cases drawn at random, a wider search from another seed found a passivated form over 0.1 eV lower in r²SCAN for 21, by up to 3.44 eV (74% of its binding energy). In 69 cases, VASP's r²SCAN binding energy on the same structures differed by 0.03 eV on average (0.5%).", "notes": ["In HSE06's charge +1 the passivated vacancy has moved or spread, by the test that the bare one has. Such a charge's energies and levels include that rearrangement.", "The lone interstitial: In HSE06's charge −1 it brings the new bonds In23–F246, In24–O212, In29–O98, In30–F246 and Zn59–O77. Charge +2 and +1 is lower in part of the gap, with holes in a new bond between two of the stack's anions beside the F. At the valence edge only the ion is used, since such a glass can trap holes in that way by itself.", "Bare: In r²SCAN charge +2 lies 1.48 eV lower, by its relaxation alone, once the defect has moved to a site nearby, which isn't counted here.", "Bare: In charge +2 and 0 the atoms ended in different forms in HSE06 and r²SCAN, so part of their difference is one of structure.", "Bare: No vacancy was annealed. An ionic glass can close up around an ionised one, so charge +2 may reach lower forms, which would raise its levels. In two bulk cells of amorphous IGZO, anneals gained 0.5 to 0.9 eV, though much of that may have been the glass's own ageing.", "Bare: A level within about 1 eV of an edge of amorphous InGaZnO₄ may be that of a carrier which the glass traps by itself, beside the defect.", "With the passivant: In HSE06 these atoms have left their sites in the clean stack, by up to 2.4 Å: in charge +1, O120 and O134. The energies and levels of such a charge include that rearrangement.", "With the passivant: In HSE06's charge +1 the stack has rebonded well beyond the defect, and an atom over 5 Å away has moved by over 1 Å. Its energy and levels include that rearrangement.", "With the passivant: Other charges were tried only in r²SCAN, which gave none that HSE06 took up. This cell can't show a shallow level.", "The interstitial F that some binding energies count from isn't at the named place in every charge. In HSE06 its charge −1 lies 4.6 Å into the amorphous InGaZnO₄.", "Bare: In HSE06's charge +2, +1 and 0 the atoms that have moved or rebonded reach nearly or right across the cell, so that form may need its own periodic images. "], "conventions": "Edges, levels and orbitals count from each functional's own valence edge of amorphous InGaZnO₄, where that layer comes nearest to the bare defect, though a lone interstitial inside that layer counts from the edge at its own place. A built-in field makes that edge vary with depth, which moves any energy that changes the charge. A binding energy is what it takes to remove the passivant, and a reaction energy is negative where passivation gives energy off. An energy at an edge or at mid-gap has the Fermi level there in amorphous InGaZnO₄, and each defect in its lowest held charge. Atoms keep their numbers in the clean stack, added ones follow those, and z runs across the layers. Each near atom is at its periodic image nearest the defect, so a bond may cross the cell's edge. An IAO charge is an atom's charge in our DFT code's intrinsic atomic orbitals.", "band_edges_eV": {"HSE06": {"amorphous InGaZnO₄": {"valence": 0.0, "conduction": 2.62}, "amorphous SiO₂": {"valence": -1.46, "conduction": 6.01}}, "HISS": {"amorphous InGaZnO₄": {"valence": 0.0, "conduction": 3.55}, "amorphous SiO₂": {"valence": -1.62, "conduction": 6.92}}, "TASK": {"amorphous InGaZnO₄": {"valence": 0.0, "conduction": 2.47}, "amorphous SiO₂": {"valence": -1.69, "conduction": 6.8}}, "r²SCAN": {"amorphous InGaZnO₄": {"valence": 0.0, "conduction": 1.51}, "amorphous SiO₂": {"valence": -1.45, "conduction": 4.92}}}, "binding_energy_eV": {"against a free F atom": {"with both in charge +1": {"HSE06": 6.59, "HISS": 6.69, "r²SCAN": 6.9}, "at the valence edge": {"HSE06": 4.31, "HISS": 4.04, "r²SCAN": 5.37}, "at mid-gap": {"HSE06": 5.62, "HISS": 5.82, "r²SCAN": 6.12}, "at the conduction edge": {"HSE06": 5.91, "HISS": 5.73, "r²SCAN": 6.46}}, "against interstitial F, as found at one place 7.0 Å into the amorphous InGaZnO₄": {"at the valence edge, with that as the fluoride ion": {"HSE06": 3.55, "r²SCAN": 3.38}, "at mid-gap, with that as the fluoride ion": {"HSE06": 3.55, "r²SCAN": 3.38}, "at the conduction edge, with that as the fluoride ion": {"HSE06": 2.53, "r²SCAN": 2.96}}}, "reaction_energy_at_mid-gap_eV": {"exchanging atoms with F₂ molecules": {"HSE06": -4.84, "HISS": -5.17, "r²SCAN": -5.27}, "from HF, giving off 1/2 H₂": {"HSE06": -1.94, "HISS": -2.13, "r²SCAN": -2.45}}, "effect on the gap of amorphous InGaZnO₄": {"bare, it has a deep level in the gap; with the passivant, it has the charge +1 across the gap, as a fixed charge or an ionised donor": ["HSE06", "HISS", "r²SCAN"]}, "lowest_held_charges_as_the_Fermi_level_rises_through_that_gap": {"bare": {"HSE06": ["+2", "0"], "HISS": ["+2", "0"], "TASK": ["+2", "0"], "r²SCAN": ["+2", "0"]}, "passivated": {"HSE06": ["+1"], "HISS": ["+1"], "r²SCAN": ["+1"]}}, "charge_transition_levels_eV": {"bare": {"+2/+1, which are never the lowest together in HSE06": {"HSE06": 2.28, "HISS": 2.64, "TASK": 1.65, "r²SCAN": 1.53}, "+2/0": {"HSE06": 2.11, "HISS": 2.62, "TASK": 1.41, "r²SCAN": 1.3}, "+1/0, which are never the lowest together in HSE06": {"HSE06": 1.94, "HISS": 2.6, "TASK": 1.18, "r²SCAN": 1.07}}, "passivated": "No deep level was found."}, "agreement_of_the_functionals": {"spread_of_the_binding_energy_at_mid-gap": "0.50 eV, or 9% of HSE06's binding energy", "all_give_the_reaction_with_the_elements_one_sign": true, "all_give_one_effect_on_the_gap": true}, "bare_at_mid-gap_in_HSE06": [{"charge": "+2", "net_spin_moment_mu_B": 0, "atoms": [{"atom": "Ga20", "bonds_angstrom": {"O221": 1.774, "O111": 1.806, "O75": 1.856, "O212": 1.924}, "bond_angles_degrees": [95.3, 96.9, 104.0, 112.0, 113.4, 129.6], "iao_charge": 1.04, "iao_charge_in_the_clean_stack": 1.05}, {"atom": "Ga6", "bonds_angstrom": {"O126": 1.769, "O120": 1.828, "O113": 1.874, "O106": 2.031}, "bond_angles_degrees": [87.1, 96.0, 105.2, 106.9, 120.4, 142.6], "iao_charge": 1.09, "iao_charge_in_the_clean_stack": 1.08}, {"atom": "Zn56", "bonds_angstrom": {"O76": 1.874, "O233": 1.942, "O86": 1.993}, "bond_angles_degrees": [107.2, 125.6, 126.9], "iao_charge": 1.51, "iao_charge_in_the_clean_stack": 1.52}, {"atom": "Ga8", "bonds_angstrom": {"O70": 1.839, "O69": 1.851, "O85": 1.868, "O188": 1.891}, "bond_angles_degrees": [90.3, 93.3, 102.3, 109.9, 126.3, 136.8], "iao_charge": 1.03, "iao_charge_in_the_clean_stack": 1.0}, {"atom": "O238", "bonds_angstrom": {"Zn60": 1.91, "Zn57": 1.944, "In27": 2.026}, "bond_angles_degrees": [96.3, 117.1, 134.4], "iao_charge": -1.14, "iao_charge_in_the_clean_stack": -1.06}, {"atom": "Ga11", "bonds_angstrom": {"O77": 1.789, "O191": 1.873, "O119": 1.885, "O110": 1.93}, "bond_angles_degrees": [95.0, 96.8, 102.7, 113.3, 122.6, 122.9], "iao_charge": 1.09, "iao_charge_in_the_clean_stack": 1.08}, {"atom": "O212", "bonds_angstrom": {"Ga20": 1.924, "Zn52": 1.925, "In23": 2.144}, "bond_angles_degrees": [88.6, 91.5, 121.8], "iao_charge": -0.95, "iao_charge_in_the_clean_stack": -0.96}, {"atom": "Ga15", "bonds_angstrom": {"O230": 1.778, "O89": 1.823, "O202": 1.877, "O119": 1.928}, "bond_angles_degrees": [91.5, 103.0, 107.3, 109.2, 113.6, 128.8], "iao_charge": 1.1, "iao_charge_in_the_clean_stack": 1.09}], "distances_across_the_defect_angstrom": {"Ga20–Zn56": 3.96, "Ga6–Zn56": 4.29, "Ga20–Ga6": 4.47}, "new_bonds_angstrom": {"Ga6–O106": 2.03, "Ga20–O212": 1.92, "In29–O75": 2.25, "In32–O222": 2.22, "In32–O224": 2.43, "In36–O192": 2.26, "Zn53–O92": 2.23, "Zn53–O139": 2.26, "Zn59–O111": 2.19}, "broken_bonds_angstrom": {"Ga8–O238": 2.99, "Ga11–O212": 3.19, "Ga15–O191": 2.59, "In29–O224": 3.28, "In32–O234": 2.69, "In34–O192": 3.59, "In36–O87": 2.99, "Zn45–O63": 2.61, "Zn53–O73": 3.24}, "largest_move_of_a_host_atom_angstrom": {"within 5 Å": 1.1, "beyond": 0.97}, "included_correction_for_periodic_images_eV": 0.35}], "passivated_in_HSE06": [{"charge": "+1", "net_spin_moment_mu_B": 0, "atoms": [{"atom": "F246", "bonds_angstrom": {"Ga6": 1.847}, "iao_charge": -0.55}, {"atom": "Ga12", "bonds_angstrom": {"O77": 1.808, "O122": 1.829, "O127": 1.843, "O86": 1.868}, "bond_angles_degrees": [96.6, 98.8, 106.6, 106.8, 120.9, 128.2], "iao_charge": 1.06, "iao_charge_in_the_clean_stack": 1.05}, {"atom": "O80", "bonds_angstrom": {"Ga1": 1.853, "Ga3": 1.952, "Zn55": 2.151}, "bond_angles_degrees": [86.3, 115.1, 115.6], "iao_charge": -0.87, "iao_charge_in_the_clean_stack": -0.8}, {"atom": "Ga17", "bonds_angstrom": {"O202": 1.859, "O183": 1.9, "O78": 1.997, "O215": 2.022, "O191": 2.11}, "iao_charge": 1.09, "iao_charge_in_the_clean_stack": 1.08}, {"atom": "O113", "bonds_angstrom": {"Ga6": 1.788, "In28": 1.97, "Zn58": 2.052}, "bond_angles_degrees": [95.2, 125.7, 128.6], "iao_charge": -0.91, "iao_charge_in_the_clean_stack": -0.85}, {"atom": "In24", "bonds_angstrom": {"O76": 2.064, "O181": 2.155, "O122": 2.179, "O79": 2.186, "O99": 2.235, "O212": 2.402}, "iao_charge": 1.25, "iao_charge_in_the_clean_stack": 1.24}, {"atom": "O77", "bonds_angstrom": {"Ga12": 1.808, "Ga11": 1.865, "Zn59": 1.979}, "bond_angles_degrees": [100.4, 105.8, 149.3], "iao_charge": -0.9, "iao_charge_in_the_clean_stack": -0.82}, {"atom": "In28", "bonds_angstrom": {"O113": 1.97, "O180": 2.081, "O241": 2.138, "O207": 2.14, "O134": 2.43}, "iao_charge": 1.33, "iao_charge_in_the_clean_stack": 1.3}], "new_bonds_angstrom": {"Ga6–F246": 1.85, "Ga17–O215": 2.02, "Ga20–O120": 1.89, "In24–O212": 2.4, "In28–O134": 2.43, "In29–O98": 2.36, "In40–O78": 2.31, "Zn55–O80": 2.15, "Zn56–O120": 2.04, "Zn59–O77": 1.98}, "broken_bonds_angstrom": {"Ga12–O80": 2.8, "Ga17–O113": 3.1, "In24–O77": 3.35, "In28–O120": 4.22, "Zn59–O86": 3.04}, "largest_move_of_a_host_atom_angstrom": {"within 5 Å": 2.38, "beyond": 1.08}, "included_correction_for_periodic_images_eV": 0.09, "near_atoms_angstrom": {"F246": [0.0, 0.0, 0.0], "Ga6": [0.85, -0.9, 1.37], "Zn59": [-1.74, -0.08, -1.62], "Ga15": [1.28, 1.07, -1.71], "O120": [-0.8, -1.72, 1.77], "O89": [1.23, -0.74, -2.2], "O202": [2.47, 0.95, -0.16], "O119": [-0.51, 1.36, -2.24], "O77": [-2.39, 1.39, -0.46], "O113": [1.16, 0.38, 2.58], "Zn48": [1.59, -2.34, -1.16], "O126": [1.88, -2.28, 0.91], "Ga11": [-1.19, 2.74, -0.93], "O191": [0.68, 3.02, -0.56], "Zn56": [-2.29, -0.39, 2.17], "Ga20": [-1.07, -3.18, 0.61], "O76": [-1.86, 1.42, 2.53], "Ga17": [2.3, 2.58, 0.71], "Zn58": [-0.11, 1.92, 3.04], "O86": [-3.56, -0.8, 0.71], "O183": [1.19, 3.14, 2.16], "Ga12": [-4.04, 0.89, 0.08], "O212": [-1.77, 4.04, 0.48], "In28": [1.88, 0.2, 4.4], "In24": [-3.0, 3.13, 2.33], "O134": [0.75, -1.95, 4.48], "O215": [3.37, 3.65, -0.62], "O78": [3.82, 3.06, 1.91], "O122": [-4.63, 2.19, 1.23], "O180": [0.55, 1.63, 5.11], "O99": [-1.25, 3.99, 3.41], "Zn55": [3.96, 2.98, -2.42], "O127": [-5.48, 0.4, -0.96], "Ga3": [-4.99, 1.09, -2.71], "O241": [3.66, 1.38, 4.45], "O80": [-5.01, 2.79, -1.74], "Ga1": [-3.83, 4.07, -2.38], "O79": [-4.4, 2.65, 3.94], "O181": [-4.21, 4.8, 1.71], "O207": [2.42, -0.97, 6.12]}}], "higher_forms_with_the_passivant": {"charge +1": {"r²SCAN": [{"eV_higher": 1.09, "net_spin_moment_mu_B": 0, "new_bonds_angstrom": {"Ga6–F246": 2.03, "Ga20–F246": 1.95, "In29–O98": 2.41, "Zn59–O77": 2.0}, "broken_bonds_angstrom": {"In24–O77": 3.32, "Zn59–O86": 2.87}}, {"eV_higher": 1.12, "net_spin_moment_mu_B": 0, "new_bonds_angstrom": {"Ga6–O106": 2.07, "Ga20–F246": 1.89, "Zn56–F246": 2.09}}, {"eV_higher": 1.16, "net_spin_moment_mu_B": 0, "new_bonds_angstrom": {"Ga6–F246": 2.06, "Ga20–F246": 1.97}}]}}, "charges_tried_and_not_held_with_the_passivant": {"r²SCAN": {"0": "an electron lay in the stack's own empty states, wholly or in part"}}, "run_times": ["r²SCAN relaxation in our DFT code, 67 runs (244 to 246 atoms): 64 to 1,120 s each on 16 vCPUs (AMD EPYC, Intel Xeon).", "search of the defect's forms with the learned potential PET-MAD, 6 runs (244 to 246 atoms): 122 to 716 s each on 16 vCPUs (AMD EPYC, Intel Xeon).", "r²SCAN single point with a search for lower states in our DFT code, 11 runs (244 to 246 atoms): 119 to 675 s each on 16 vCPUs (AMD EPYC, Intel Xeon).", "r²SCAN rough single points on the proposed forms in our DFT code, 17 runs (244 to 246 atoms): 41 to 293 s each on 16 vCPUs (AMD EPYC, Intel Xeon).", "relaxations with a learned potential, and not DFT, 13 runs (244 to 246 atoms): 8 to 19 s each on one shared H100.", "HSE06 relaxation in our DFT code (245 atoms): 499 s on 16 vCPUs (AMD EPYC).", "HSE06 single point with a search for lower states in our DFT code, 7 runs (244 to 246 atoms): 33 to 57 s each on one H200.", "HSE06 relaxation in our DFT code, 8 runs (244 to 246 atoms): 18 to 57 s each on one H200.", "HISS single point with a search for lower states in our DFT code, 5 runs (244 to 245 atoms): 50 to 74 s each on one H200.", "TASK single point with a search for lower states in our DFT code, 4 runs (244 to 245 atoms): 170 to 656 s each on 16 vCPUs (AMD EPYC, Intel Xeon).", "HSE06 relaxation in our DFT code, 2 runs (246 atoms): 22 to 42 s each on one H100.", "HSE06 single point with a search for lower states in our DFT code (246 atoms): 39 s on one H100."]}